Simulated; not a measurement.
{"formula": "Bi3PSe3", "space_group": "P2_1/m", "property": "effective masses", "method": {"name": "r²SCAN+rVV10 without spin–orbit coupling or phonons, as the bare bands' conductivity masses, averaged over each edge's carriers at 300 K", "program": "The DFT code and BoltzTraP2 26.3.1", "known_error": "In our tests on two lead chalcogenides, of whose gaps spin–orbit coupling takes much, masses without it were about four times the measured ones or more."}, "notes": ["The layers lie in the ab plane.", "A carrier's mass is the harmonic mean over directions.", "The distance to the next band is the least at one k-point, among the states within 0.1 eV of the edge.", "Coordinates of k are in the reciprocal axes of the conventional cell.", "The remaining notes are on the crystal's structure and ground state.", "The ground state's two gaps alone don't show whether spin–orbit coupling has inverted the bands.", "Without spin–orbit coupling, the gap in r²SCAN+rVV10 of a compound of Pb, Bi or Po can be far wider than the real one, as it is in PbTe and Bi₂Te₃.", "With spin–orbit coupling a gap in r²SCAN+rVV10 is usually too narrow, unless the bands are inverted, so it needn't be nearer the real one than the gap without."], "caution": "Some of these results are doubtful; see the notes after them.", "structure": {"cell": {"a": 8.315, "b": 4.148, "c": 11.948, "beta": 98.57}, "sites": [["Bi", "2e", 0.083, 0.25, 0.356], ["Bi", "2e", 0.232, 0.25, 0.8878], ["Bi", "2e", 0.5999, 0.25, 0.3575], ["P", "2e", 0.18, 0.25, 0.6546], ["Se", "2e", 0.03, 0.25, 0.1307], ["Se", "2e", 0.5267, 0.25, 0.1263], ["Se", "2e", 0.6774, 0.25, 0.6215]], "relaxed_in": "r²SCAN+rVV10", "starting_structure": "a calculated one from the Alexandria database"}, "values": {"electron_mass_mₑ": 0.32, "electron_masses_by_direction_mₑ": {"along b": 0.2, "at 8° from the normal to the bc plane": 0.34, "at 8° from c": 0.69}, "electron_mass_within_layers_mₑ": 0.26, "electron_density_of_states_mass_mₑ": 1.2, "effective_density_of_conduction_states_at_300_K_per_cm3": 3.4e+19, "conduction_bottom_at": "near k = (0.07, 0.04, −0.06)", "distance_to_the_next_conduction_band_eV": 0.02, "hole_mass_mₑ": 0.36, "hole_masses_by_direction_mₑ": {"along b": 0.22, "at 3° from a": 0.39, "at 3° from the normal to the ab plane": 0.74}, "hole_mass_within_layers_mₑ": 0.28, "hole_density_of_states_mass_mₑ": 0.81, "effective_density_of_valence_states_at_300_K_per_cm3": 1.8e+19, "valence_top_at": "near k = (0.11, 0, −0.22)", "distance_to_the_next_valence_band_eV": 0.03}, "ground_state": {"method": "r²SCAN+rVV10", "program": "dft", "energy_above_hull_meV_per_atom": 69, "magnetic_order": "none"}, "notes_on_the_results": {"notes": ["Spin–orbit coupling, which is left out, takes much of HSE06's gap, so the real masses may be far from these, and even several times lighter.", "The conduction band comes within 0.02 eV of its bottom at a point near k = (0.08, 0.01, −0.14) too.", "Spin–orbit coupling may invert these bands, which would make these masses false.", "The remaining notes are on the crystal's structure and ground state.", "The crystal's relaxation moved far from the starting structure."]}, "run_times": {"this_property": ["r²SCAN+rVV10 single point with band energies, 7 runs (14 atoms, 60 k-points): from 6 s (bands at 2 k-points) to 39 s (bands at 320 k-points) on 16 vCPUs (AMD EPYC), summing to 2.8 min.", "BoltzTraP2, band interpolation and Boltzmann transport (14 atoms, 7 bands, 797 irreducible k-points): 24 s on 4 vCPUs (AMD EPYC).", "Together these used 47 vCPU-minutes."]}}